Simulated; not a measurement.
{"formula": "Fr2FeSe2", "space_group": "Ibam", "property": "electric field gradients and quadrupole couplings", "method": {"name": "r²SCAN+rVV10", "program": "dft", "known_error": "In our tests on 74 crystals, none a known magnet or with a U, 83 quadrupole couplings lay typically 10% from the measured ones, but small ones can be far off, and in four salts with nearly degenerate d orbitals Fe's Mössbauer splittings were mostly 1.6 to 3 times too large."}, "notes": ["The gradients are for atoms at rest. Vzz is the tensor's principal value of largest size.", "We haven't compared a gradient at Fr with measurement, so the known error doesn't cover it.", "The gradients are those of the magnetic state, whose order, uneven filling of the orbitals or slight distortion can give a site a gradient or an asymmetry that the structure's symmetry forbids. Where it makes a site's atoms differ, the largest is given.", "The values leave out spin–orbit coupling.", "The remaining notes are on the crystal's structure and ground state.", "Nearly all the compounds of Fr from which the hull is built are copies of like elements' compounds, so a missing competing phase is likelier than usual.", "Without a U, the gap in r²SCAN+rVV10 of a compound with moments on an open d shell can be several times too narrow.", "r²SCAN+rVV10 can choose the wrong magnetic order, or give one to a crystal that really has none.", "r²SCAN puts the magnetic metals Cr, Fe and Co too low in energy beside many of their compounds, so this crystal's energy above the hull may be too high."], "caution": "The crystal's structure or ground state is in some doubt; see the notes after the results.", "structure": {"cell": {"a": 7.6, "b": 14.587, "c": 6.495}, "sites": [["Fr", "8j", 0.1653, 0.3491, 0], ["Fe", "4a", 0, 0, 0.25], ["Se", "8j", 0.1723, 0.0922, 0]], "relaxed_in": "r²SCAN+rVV10", "starting_structure": "a guess, made by putting other elements into another crystal's structure, with its cell estimated from like compounds, by learned potentials and a fit to DFT's volumes"}, "values": {"sites": {"Fr": {"Vzz_1e21_V_per_m2": -10.9, "asymmetry": 0.07}, "Fe": {"Vzz_1e21_V_per_m2": -0.54, "asymmetry": 0.67, "Vzz_axis": "along c"}, "Se": {"Vzz_1e21_V_per_m2": -5.38, "asymmetry": 0.48}}}, "ground_state": {"method": "r²SCAN+rVV10", "program": "dft", "energy_above_hull_meV_per_atom": 30, "magnetic_order": "ferromagnetic", "kind_of_order_is_decided_in_this_method": false}, "notes_on_the_results": {"notes": ["By Löwdin's projections, Fe's d orbitals hold 6.49 electrons, and dxy + dx²−y² − (dxz + dyz)/2 − dz² is +0.04, with z along the axis of Vzz. These counts move charge from anions to cations, so they compare only between sites with like neighbours, and to about 0.03 electron. A positive imbalance makes Vzz more positive, but uneven p orbitals, which aren't counted, often outweigh it.", "The remaining notes are on the crystal's structure and ground state.", "The magnetic order is undecided, since the lowest states are too close to rank with confidence.", "The gap depends on the order: in r²SCAN+rVV10 and on the same k-points, another state, with opposed spins and no net moment, has a gap that is 0.06 eV wider."]}, "run_times": {"this_property": ["r²SCAN+rVV10 single point with electric field gradients (10 atoms, 120 k-points, spin-polarised): 44 s on 16 vCPUs (Intel Xeon).", "r²SCAN+rVV10 single point (10 atoms, 120 k-points, spin-polarised): 77 s on 16 vCPUs (Intel Xeon).", "Together these used 32 vCPU-minutes."]}}